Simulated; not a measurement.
{"fragment": "Co(acac)3", "formula": "CoC15H21O6", "covered_by": "N(CH3)2*, 3 in the cell, or 2.0 a nm²", "abbreviations": {"acac": "acetylacetonate, C5H7O2"}, "face": "CoSi₂(111)", "about": "Part of a network of reactions for the thermal atomic layer deposition of CoSi2 on itself. The slab was cut from the crystal at rev-vdW-DF2's lattice (a = 5.349 Å), and is 10.7 Å thick, with its lowest 50% of atoms held and Si outermost. In rev-vdW-DF2 it had the lowest surface energy of 18 endings of 9 low-index faces that aren't polar, each in its smallest cell, at chemical potentials midway between those of the film's equilibria with its two neighbouring solids. In rev-vdW-DF2's tests of this slab with Cl, CO and an adatom, a finer k-mesh than the energies' moved an energy of adsorption by up to 0.02 eV (1.6%), a wider cell (where the site was the same) by 0.01 eV (1.2%), and more held layers by 0.09 eV (7.5%), where the percentages are of those energies' mean size.", "method": "Plane-wave PAW DFT in our DFT code. rev-vdW-DF2 made the structures and vibrations, from starts that learned potentials proposed, and r²SCAN+rVV10, optB88-vdW and RPBE are single points on those structures. optB88-vdW is close kin to rev-vdW-DF2, so their agreement shows little. RPBE has no dispersion, so it binds large fragments too weakly, to the slab and to each other. A star marks what is adsorbed. Energies are electronic, with no zero-point energy unless they say so. PET-MAD ran with D3 dispersion. The slab is Co48Si96, with its lowest 72 atoms held, in a cell of 1.49 nm² by 32.5 Å, with a dipole correction. Its k-mesh is 2×2 shifted for structures and 3×3 shifted for energies, which are extrapolated from a Gaussian smearing of 0.2 eV. Each energy had a search for lower electronic states. rev-vdW-DF2's also tested for a magnet, and the other methods have spin only where it found one. In a bond or a structure the slab's atoms are marked (s) and the layer's (l), and z is from the slab's highest atom under the layer alone. Atoms count as bonded within 1.22 times the sum of their covalent radii plus 0.1 Å, and hollows of different stacking aren't told apart. Wavenumbers are with the slab held still, so by the reduced mass the stretch of a bond to one of its atoms is too low, by up to about half where that atom is much the lighter. The layer is held still too, so the stretch of a heavy atom's bond to one of its light atoms can be several times too low. The layer's copies are spectators, and whatever the equation names is added to them. Every structure has that same count, which stay whole on the slab but are arranged anew, and its energy is taken against the layer alone, as its own search arranged it, which needn't be the lowest way. What is added can squeeze the spectators into the rest of a small cell, which can cost more than on a wide face at this coverage. Only a metal atom that is added, bare or in a complex, may bond to spectators, and not if one of its ligands is their like. Any other bond to one counts as another species, and so as another step. Whether such a layer would form, or last at a process's temperature, isn't tested here.", "the_layer_alone_in_rev-vdW-DF2": {"copies_by_their_bonds": {"N to 1 Co and 1 Si": 3}}, "known_errors": ["Against 9 binding energies of H, O and small molecules on Ru, Rh and Ir, derived from measurements, the mean absolute error was 0.33 eV (29% of the mean size) in rev-vdW-DF2, 0.49 (43%) in r²SCAN+rVV10, 0.33 (29%) in optB88-vdW and 0.29 (25%) in RPBE. In rev-vdW-DF2, all of them were too strong. RPBE's error is mostly that of NH₃ and two alkanes, which it binds too weakly or not at all. In rev-vdW-DF2, 7 differences between them of over 0.2 eV (0.61 on average) were 25% off, and 100% had the right sign. So rev-vdW-DF2 missed our pass mark (0.2 eV and 25%, with differences under 50% off and 85% right in sign). Trends between faces are barely tested. No measured case had a halogen, a precursor or a large ligand, or was on Mo or a compound.", "In all 26 whole reactions that were checked against tabulated enthalpies (of metal halides, carbonyls and RuO₄), all four methods put the way from the gaseous precursor to the film too far uphill, by a mean 1.6 to 1.9 eV a molecule (47% to 57% of the mean size). Their spread doesn't show this error, and how it's shared among the steps is unknown.", "That check is of clean faces. Among spectators only two values were checked, water's binding among O on Ru and CO's barrier to burning among O on Rh (with 0.44 of a layer, against the measured 0.5), and the mean absolute error was 0.18 eV (20% of the mean size) in rev-vdW-DF2, 0.33 (37%) in r²SCAN+rVV10, 0.18 (21%) in optB88-vdW and 0.27 (30%) in RPBE. These are too few for a pass.", "A lower arrangement may exist. A fragment that is no step's reactant has seldom had such a start.", "Of 161 random states and tops on covered faces, a search twice as long from another seed found one lower by over 0.1 eV for 29 (18%), by 1.12 eV at most, and only a higher one for 25. It found one for 1 of the 2 that had none.", "In 14 random cases with no spin in the narrower cells, VASP's r²SCAN+rVV10 gave the saddles' heights over their two ends within 0.008 eV of this program's on average (1.0% of their mean size), and 0.04 eV at worst."], "search": "The learned potential PET-MAD relaxed 56 starts, and then 32 changes to the lowest. The starts brought the free molecule down onto the layer or into a hole in it, or took its poses from the clean face, so a lower form may lie behind a barrier. One more had DFT's state on the clean face, held while the spectators settled. Another learned potential relaxed the lowest again. DFT relaxed 5 of the proposed structures.", "reaction": "Co(acac)3(g) → Co(acac)3*", "its_energy_eV": {"covered": {"rev-vdW-DF2": -0.96, "r²SCAN+rVV10": -1.05, "optB88-vdW": -1.32, "RPBE": 0.54, "range": "1.86 eV, 192% of their mean size (0.36 eV without RPBE)", "signs": "differ, but only by RPBE's"}, "clean": {"rev-vdW-DF2": -0.93, "r²SCAN+rVV10": -1.28, "optB88-vdW": -1.08, "RPBE": 1.53}}, "rise_from_the_clean_face_eV": {"rev-vdW-DF2": -0.03, "r²SCAN+rVV10": 0.23, "optB88-vdW": -0.25, "RPBE": -0.99, "range": "1.22 eV, 325% of their mean size (0.48 eV without RPBE)", "signs": "differ"}, "in_rev-vdW-DF2": {"bonded": "it lies clear of the slab", "bonded_on_the_clean_face": "C to 1 Si; C to 1 Co; O to 1 Si", "bonds_to_the_slab_Å": "none, and the nearest contact is 2.94 Å", "own_bonds_Å": {"C2–C6": 1.51, "Co1–O7": 1.9, "C6–O7": 1.28, "C6–C8": 1.4, "C8–C10": 1.4, "C10–C11": 1.51, "Co1–O15": 1.89, "C10–O15": 1.28, "C16–C20": 1.51, "Co1–O21": 1.89, "C20–O21": 1.28, "C20–C22": 1.4, "C22–C24": 1.4, "C24–C25": 1.51, "Co1–O29": 1.89, "C24–O29": 1.28, "C30–C34": 1.51, "Co1–O35": 1.9, "C34–O35": 1.28, "C34–C36": 1.4, "C36–C38": 1.4, "C38–C39": 1.51, "Co1–O43": 1.89, "C38–O43": 1.28}, "bader_charge_e": -0.06, "bader_charges_e": {"Co1": 1.44, "C2": 0.01, "C6": 0.75, "O7": -1.05, "C8": -0.06, "C10": 0.76, "C11": 0.02, "O15": -1.06, "C16": 0.0, "C20": 0.75, "O21": -1.06, "C22": -0.06, "C24": 0.76, "C25": 0.02, "O29": -1.05, "C30": 0.0, "C34": 0.75, "O35": -1.05, "C36": -0.06, "C38": 0.75, "C39": 0.02, "O43": -1.06}, "work_function_eV": {"the_layer_alone": 3.8, "with_it": 3.67}, "wavenumbers_cm-1": "23 25 30 41 48 53 58 59 67 73 78 84 91 92 96 134 135 150 166 171 177 194 201 202 223 238 240 262 263 265 281 283 289 376 380 382 430 433 434 453 453 457 542 543 545 624 625 644 653 655 668 674 676 687 755 757 760 931 933 934 934 935 936 997 998 999 1004 1005 1007 1013 1014 1014 1014 1016 1017 1181 1182 1185 1260 1261 1266 1337 1339 1340 1345 1345 1346 1398 1401 1402 1412 1413 1413 1420 1420 1420 1423 1424 1425 1449 1458 1459 1507 1509 1512 1541 1542 1558 2927 2929 2937 2953 2956 2957 2986 2990 2994 3012 3013 3013 3027 3032 3034 3048 3049 3050 3106 3108 3111", "to_the_nearest_spectators_Å": ["O21–H(l) 2.49", "C34–H(l) 2.53", "C22–H(l) 2.75"], "structure_Å": "Co1 0.00 0.00 5.37; C2 1.87 -3.40 3.82; H3 1.76 -3.16 2.75; H4 2.92 -3.19 4.09; H5 1.67 -4.47 3.97; C6 0.96 -2.54 4.66; O7 0.92 -1.30 4.34; C8 0.23 -3.13 5.71; H9 0.34 -4.21 5.85; C10 -0.62 -2.45 6.58; C11 -1.39 -3.20 7.64; H12 -1.13 -2.80 8.63; H13 -2.46 -3.03 7.49; H14 -1.18 -4.27 7.61; O15 -0.84 -1.19 6.57; C16 -3.72 -0.11 3.49; H17 -4.64 0.47 3.64; H18 -3.93 -1.18 3.66; H19 -3.40 -0.01 2.44; C20 -2.61 0.33 4.42; O21 -1.49 -0.24 4.22; C22 -2.87 1.31 5.39; H23 -3.88 1.72 5.44; C24 -1.93 1.80 6.30; C25 -2.30 2.91 7.25; H26 -3.35 3.19 7.16; H27 -2.08 2.60 8.28; H28 -1.67 3.79 7.04; O29 -0.72 1.40 6.41; C30 1.97 3.11 3.40; H31 3.04 3.37 3.36; H32 1.41 4.00 3.71; H33 1.62 2.83 2.40; C34 1.71 1.99 4.38; O35 0.63 1.33 4.18; C36 2.62 1.76 5.42; H37 3.52 2.38 5.45; C38 2.47 0.79 6.42; C39 3.54 0.60 7.46; H40 3.10 0.72 8.46; H41 4.36 1.32 7.34; H42 3.94 -0.42 7.40; O43 1.47 0.00 6.54; H(l) -1.75 -2.22 2.74; H(l) 2.66 0.36 2.69; H(l) -2.97 2.72 3.03"}, "notes": ["Co(acac)3* is bound differently on the clean face (C to 1 Si; C to 1 Co; O to 1 Si), so the two faces' values are of unlike states."], "run_times": ["a search for a fragment's layers with the learned potential PET-MAD (234 atoms): 5,157 s on 16 vCPUs (AMD EPYC).", "anneals by molecular dynamics, and relaxations with a learned potential, and not DFT (171 atoms): 37 s on one shared H100.", "relaxations with a learned potential, and not DFT, 2 runs (171 to 214 atoms): 1 to 6 s each on one shared H100.", "rev-vdW-DF2 relaxation of a slab in our DFT code, 9 runs (171 to 214 atoms): 113 to 1,522 s each on 16 vCPUs (AMD EPYC, Intel Xeon).", "rev-vdW-DF2 single point on a slab in our DFT code, with a search for lower electronic states, 3 runs (171 atoms): 74 to 1,083 s each on 16 vCPUs (AMD EPYC, Intel Xeon).", "a search for a fragment's poses with the learned potential PET-MAD (187 atoms): 3,023 s on 16 vCPUs (AMD EPYC).", "a search for a fragment's poses among spectators with the learned potential PET-MAD (214 atoms): 1,214 s on 16 vCPUs (AMD EPYC).", "a search for spectators' places around a held fragment with the learned potential PET-MAD (214 atoms): 282 s on 16 vCPUs (AMD EPYC).", "r²SCAN+rVV10 single point on a slab in our DFT code, with a search for lower electronic states (171 atoms): 585 s on 16 vCPUs (Intel Xeon).", "optB88-vdW single point on a slab in our DFT code, with a search for lower electronic states (171 atoms): 96 s on 16 vCPUs (AMD EPYC).", "RPBE single point on a slab in our DFT code, with a search for lower electronic states (171 atoms): 154 s on 16 vCPUs (Intel Xeon).", "rev-vdW-DF2 single point on a slab in our DFT code, with a search for lower electronic states (214 atoms): 477 s on 32 vCPUs (AMD EPYC).", "rev-vdW-DF2 force constants of an adsorbate by finite differences in our DFT code, 8 runs (214 atoms): 946 to 4,619 s each on 16 vCPUs (AMD EPYC, Intel Xeon).", "r²SCAN+rVV10 single point on a slab in our DFT code, with a search for lower electronic states (214 atoms): 333 s on 32 vCPUs (Intel Xeon).", "optB88-vdW single point on a slab in our DFT code, with a search for lower electronic states (214 atoms): 93 s on 32 vCPUs (AMD EPYC).", "RPBE single point on a slab in our DFT code, with a search for lower electronic states (214 atoms): 123 s on 32 vCPUs (Intel Xeon)."]}